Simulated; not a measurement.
{"formula": "Ta3O2", "space_group": "Aem2", "property": "plasma frequency and Fermi velocity", "method": {"name": "r²SCAN", "program": "The DFT code and BoltzTraP2 26.3.1", "known_error": "In our tests on 28 metals, its plasma frequencies missed the measured ones by 13% in the median and were mostly too high, most of all in the magnets Fe and FeSn, at 1.7 and 2.6 times the measured."}, "notes": ["BoltzTraP2 interpolated the bands from 335 irreducible k-points. The sums over the Fermi surface are at 300 K, without spin–orbit coupling. The plasma frequency is Drude's, unscreened. All electrons are taken to have one mean free path λ, which isn't calculated. Correlations that make electrons heavier are left out."], "caution": "Some of these results are doubtful; see the notes after them.", "values": {"plasma_frequency_eV": 0.9, "rms_fermi_velocity_1e5_m_per_s": 3.11, "resistivity_times_mean_free_path_1e-16_ohm_m2": 190, "lowest_plasma_frequency_eV": 0.81, "highest_plasma_frequency_eV": 1.02, "resistivity_times_mean_free_path_along_best_axis_1e-16_ohm_m2": 149, "resistivity_times_mean_free_path_along_worst_axis_1e-16_ohm_m2": 247}, "structure": {"cell": {"a": 6.854, "b": 15.529, "c": 5.346}, "sites": [["Ta", "4c", 0.0099, 0.25, 0], ["Ta", "4c", 0.3525, 0.25, 0.2763], ["Ta", "8d", 0.1146, 0.0933, 0.2586], ["Ta", "8d", 0.2926, 0.1518, 0.7396], ["O", "8d", 0.166, 0.0381, 0.8887], ["O", "8d", 0.4079, 0.1175, 0.3617]], "relaxed_in": "r²SCAN", "starting_structure": "a calculated one from the Open Quantum Materials Database"}, "ground_state": {"method": "r²SCAN", "program": "dft", "energy_above_hull_meV_per_atom": 85, "magnetic_order": "none"}, "notes_on_the_results": {"notes": ["The plasma frequency is 1.02 eV along c, 0.87 along b and 0.81 along a, with a root mean square of 0.90. On their own k-mesh, these sums have 0.046 states per eV and atom at the Fermi level.", "The resistivity times λ is 149 × 10⁻¹⁶ Ω m² along c, 198 along b and 247 along a, with a harmonic mean of 190.", "In this method it has few carriers, whose number rests on a slight overlap of the bands, so these figures are only rough.", "The remaining notes are on the crystal's structure and ground state.", "The ground state's bands, in r²SCAN, touch or overlap only slightly, and that functional can close a real gap."]}, "run_times": {"this_property": ["r²SCAN single point with band energies, 5 runs (20 atoms, 160 k-points): from 20 s (bands at 60 k-points) to 71 s (bands at 320 k-points) on 16 vCPUs (AMD EPYC), summing to 4.0 min.", "BoltzTraP2, band interpolation and Boltzmann transport, 3 runs (20 atoms, 6 bands): from 2 s (60 irreducible k-points) to 3 s (335 irreducible k-points) on 4 vCPUs (AMD EPYC), summing to 7 s.", "Together these used 64 vCPU-minutes."]}}